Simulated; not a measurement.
{"material": "amorphous SiO₂/largely crystalline HfO₂ with an oxide layer of 50% Dy and 50% Gd", "family": "dipole layers between amorphous silica and largely crystalline hafnia", "design": {"dopant": "Dy", "codopant": "Gd", "share": 50}, "added_cations_1e14_per_cm2": {"Dy": 3.63, "Gd": 3.63}, "method": "Learned potentials made this structure. NEP89 quenched the two films, and PET-MAD relaxed them, and then, with every mass set to 25 u, melted the middle of the stack at 5000 K, held it at 3200 K for 4.5 ps, cooled it to 1400 K in 9 ps and then to 100 K, and relaxed it. r²SCAN in VASP at 420 eV (PAW, Γ point, dipole correction) then relaxed it for up to 12 steps, towards 0.12 eV/Å. Atoms tagged 0 stayed where the potentials put them, and those tagged 2 moved as one body. A threshold shift is the vacuum step of a blank, which is the same stack with a layer of HfO₂, less this stack's. The learned potential is poor for open 4f shells, so it melted Y in place of Dy, and only the DFT relaxation tells the two apart. There Dy is trivalent, with its 4f electrons held in the core, so their levels are left out of the gap. The learned potential is poor for open 4f shells, so it melted Y in place of Gd, and only the DFT relaxation tells the two apart. There Gd is trivalent, with its 4f electrons held in the core, so their levels are left out of the gap. Our DFT code has no PAW file of Eu, Gd or Yb with 4f in the core, so VASP calculated these cells. The undoped ones are our DFT code's.", "check_against_measurements": "This method missed its check: for six elements, differences between mean shifts were 0.32 V off, where 0.25 was allowed and predicting no change gives 0.44. That supports a large change's direction, and not its size. The other quantities are unchecked. Measured with Dy alone, in other stacks: about −0.25 V from a 1 nm cap, of which an unknown share reached the interface (Van Elshocht et al., Journal of Vacuum Science and Technology B 27, 209, 2009). Measured with Gd alone, in other stacks: about −0.35 V from a cap of unknown dose, though +0.11 V without the gate's silicon overlayer (Caraveo-Frescas et al., Applied Physics Letters, 2012).", "limits": "There is no silicon channel, gate metal or fixed charge, and the layer was put at the interface by hand. The potentials have no explicit long-range electrostatics. PET-MAD's energies favour large dipoles more than r²SCAN's do, so it probably exaggerates differences between layers. The slab's free faces can set its gap. The melt's height is fixed by an assumed volume for each oxide, which the added thickness mostly repeats.", "note": "This is one small glass. Its step scatters from glass to glass by 0.6 to 1.2 V, depending on the layer, so only the mean of many is a prediction. A state's shares are of its weight inside VASP's PAW spheres, and another division would give other shares.", "caution": "Some of these results are doubtful; see the notes after them.", "zero_of_the_shifts": "The blank only adds HfO₂ to HfO₂, which should shift nothing, yet its vacuum step lies 0.26 ± 0.05 V from that of the stack with no layer, for an unknown cause. So the zero of these shifts is unsure by about that much, and those from the blank were mostly more negative than the measured ones.", "threshold_shift_of_all_cells_V": {"mean": -0.397, "standard_error": 0.07, "cells": 128, "mean_from_the_stack_with_no_layer": -0.133}, "r2SCAN": {"vacuum_step_hafnia_less_silica_eV": -1.253, "slab_gap_eV": 4.218, "highest_filled_state_shares": {"O": 0.93, "Si": 0.0, "Hf": 0.03, "Dy": 0.03, "Gd": 0.01}, "lowest_empty_state_shares": {"O": 0.14, "Si": 0.0, "Hf": 0.86, "Dy": 0.0, "Gd": 0.0}, "threshold_shift_V": -0.169, "largest_force_left_eV_per_angstrom": 0.449, "dopants": {"Dy": {"effective_coordination_number": 4.75, "oxygen_bond_angstrom": 2.236, "share_of_its_oxygens_on_Si": 0.32, "share_of_its_oxygens_on_Hf": 0.63}, "Gd": {"effective_coordination_number": 4.99, "oxygen_bond_angstrom": 2.256, "share_of_its_oxygens_on_Si": 0.57, "share_of_its_oxygens_on_Hf": 0.43}}, "Si_O_Si_bridges": 41, "oxygens_on_one_Si": 14, "O_O_bonds": 0}, "structure_from_the_learned_potentials": {"cell_angstrom": [10.5, 10.5, 29.0], "elements": "O O Si O O O O O O Si Si O Si Si Si O O O Si O O O Si O O O Si Si O O Si O O O Si O Si O O Si O O O O O Si O Si O Si Si O O Si Si Si O O O O O Si O O O O Si Si O O O O Hf Hf O Hf O O Hf O Hf O O Hf Hf O Hf O Hf O O O O O O Hf O O O O O Hf O Hf O O Hf Hf O O Hf O O O O O O O O O Hf O O O O Hf O O Hf Hf Hf O O Hf O Hf Hf O O O O O Hf O O O O Dy Dy Gd O Dy O Gd Gd O Gd O Dy O O O O O", "tags": "10000100011111010100010000011110100100011101110110011100100100010010101011121212111122212122221111112211112121212221212212112212111122222222112211111111111111111111", "positions_angstrom": [[7.971, 4.042, 10.716], [2.27, 1.735, 8.236], [4.449, 5.534, 6.038], [8.019, 7.15, 5.045], [8.524, 3.012, 6.27], [2.128, 4.371, 10.158], [5.318, 6.712, 5.297], [0.569, 9.319, 8.485], [6.514, 10.289, 7.536], [2.899, 0.76, 9.352], [2.474, 7.595, 11.709], [5.75, 8.758, 9.543], [8.208, 3.495, 15.345], [0.954, 10.286, 11.748], [6.81, 8.898, 8.353], [9.418, 6.844, 13.4], [5.598, 1.404, 5.672], [8.333, 9.016, 8.997], [6.651, 0.181, 5.937], [6.735, 7.722, 7.243], [9.37, 0.597, 7.689], [4.034, 2.112, 12.612], [8.494, 4.187, 7.382], [1.124, 5.967, 8.161], [9.398, 8.479, 6.736], [2.342, 7.92, 7.014], [1.857, 1.486, 6.648], [9.468, 3.869, 10.07], [4.121, 1.497, 10.078], [2.39, 6.605, 13.008], [9.692, 6.335, 14.877], [7.057, 4.287, 8.083], [1.312, 4.045, 13.16], [2.818, 5.676, 5.944], [5.484, 4.293, 8.427], [0.805, 0.977, 12.832], [4.62, 2.615, 6.17], [8.17, 0.663, 5.501], [8.886, 5.684, 6.966], [5.407, 8.72, 11.146], [1.772, 8.968, 12.279], [6.612, 8.04, 11.896], [1.88, 10.378, 6.416], [4.002, 7.924, 11.359], [9.38, 7.502, 15.981], [1.218, 5.606, 9.743], [4.791, 5.529, 7.633], [1.934, 5.252, 13.937], [5.172, 10.252, 11.704], [1.972, 9.331, 7.649], [1.638, 6.504, 6.694], [10.178, 5.329, 10.252], [9.97, 9.916, 11.267], [6.454, 3.772, 11.229], [9.27, 1.555, 6.366], [6.573, 7.714, 5.623], [1.667, 7.016, 10.462], [0.367, 1.914, 6.089], [4.869, 4.063, 5.438], [5.42, 4.273, 10.044], [4.868, 2.918, 7.772], [9.285, 6.987, 6.084], [3.149, 9.836, 8.641], [10.16, 2.676, 10.907], [9.59, 3.572, 8.41], [6.321, 9.27, 5.151], [4.932, 1.33, 11.501], [9.541, 9.507, 7.992], [1.843, 0.553, 10.578], [3.066, 2.214, 5.851], [6.387, 2.084, 11.342], [0.346, 6.641, 5.693], [4.842, 4.613, 19.732], [8.515, 4.556, 19.712], [10.091, 0.688, 20.22], [3.188, 0.769, 22.417], [6.7, 0.109, 20.358], [8.438, 9.861, 21.939], [4.806, 9.888, 19.87], [6.687, 7.456, 23.952], [9.891, 1.734, 18.167], [8.755, 2.646, 16.649], [10.14, 5.806, 20.28], [6.785, 2.013, 17.499], [10.188, 6.017, 22.429], [3.184, 4.643, 23.902], [8.441, 3.352, 23.525], [1.431, 8.544, 16.688], [4.939, 8.604, 23.523], [4.212, 7.676, 16.439], [1.439, 7.133, 22.136], [4.937, 1.888, 22.132], [4.938, 7.135, 22.134], [3.186, 9.893, 23.885], [8.505, 10.004, 13.64], [8.519, 9.816, 19.808], [3.066, 1.828, 16.488], [6.582, 3.432, 15.79], [8.277, 5.673, 18.073], [3.324, 4.963, 14.7], [10.186, 7.455, 23.951], [3.188, 6.016, 22.429], [3.307, 0.798, 20.297], [1.407, 4.734, 19.755], [3.075, 8.666, 20.159], [10.432, 3.516, 19.056], [6.687, 6.019, 22.426], [3.527, 1.84, 18.374], [10.192, 2.203, 23.945], [5.289, 0.64, 18.215], [8.438, 8.607, 23.524], [3.192, 9.977, 18.032], [8.443, 4.611, 21.946], [1.442, 1.887, 22.127], [1.434, 9.859, 21.938], [7.935, 2.752, 19.074], [6.69, 9.899, 23.895], [1.493, 6.005, 18.246], [4.944, 9.86, 21.939], [10.193, 4.645, 23.903], [1.571, 9.998, 19.813], [3.188, 2.199, 23.952], [6.695, 5.415, 20.286], [2.966, 3.465, 19.43], [4.934, 4.609, 21.946], [4.938, 3.352, 23.527], [5.395, 8.471, 18.631], [6.689, 4.646, 23.897], [5.045, 9.609, 16.642], [6.724, 7.057, 17.867], [1.86, 0.087, 16.513], [3.243, 5.83, 20.298], [8.437, 7.136, 22.134], [10.19, 0.768, 22.419], [6.688, 2.206, 23.948], [1.438, 8.603, 23.523], [6.688, 0.77, 22.42], [3.191, 7.453, 23.955], [10.188, 9.897, 23.894], [8.44, 1.887, 22.132], [8.075, 8.095, 18.941], [5.057, 5.882, 18.246], [1.441, 3.352, 23.525], [1.438, 4.608, 21.944], [10.384, 0.517, 16.408], [1.383, 1.094, 18.41], [0.043, 8.839, 19.351], [9.105, 1.365, 12.539], [8.432, 9.828, 15.784], [8.658, 8.376, 12.205], [0.868, 6.008, 14.974], [2.659, 7.829, 15.098], [8.872, 4.978, 15.284], [3.292, 7.313, 18.419], [4.861, 3.495, 14.26], [5.985, 4.312, 12.657], [1.852, 2.783, 11.589], [8.304, 0.381, 18.083], [10.14, 7.162, 18.051], [5.255, 3.091, 18.407], [8.44, 2.693, 13.992], [6.49, 0.519, 16.021], [6.748, 8.387, 16.368], [3.43, 9.879, 15.295]]}, "structure_after_r2SCAN": {"cell_angstrom": [10.5, 10.5, 29.0], "elements": "O O Si O O O O O O Si Si O Si Si Si O O O Si O O O Si O O O Si Si O O Si O O O Si O Si O O Si O O O O O Si O Si O Si Si O O Si Si Si O O O O O Si O O O O Si Si O O O O Hf Hf O Hf O O Hf O Hf O O Hf Hf O Hf O Hf O O O O O O Hf O O O O O Hf O Hf O O Hf Hf O O Hf O O O O O O O O O Hf O O O O Hf O O Hf Hf Hf O O Hf O Hf Hf O O O O O Hf O O O O Dy Dy Gd O Dy O Gd Gd O Gd O Dy O O O O O", "tags": "10000100011111010100010000011110100100011101110110011100100100010010101011121212111122212122221111112211112121212221212212112212111122222222112211111111111111111111", "positions_angstrom": [[8.033, 4.024, 10.686], [2.27, 1.735, 8.236], [4.449, 5.534, 6.038], [8.019, 7.15, 5.045], [8.524, 3.012, 6.27], [2.166, 4.544, 10.242], [5.318, 6.712, 5.297], [0.569, 9.319, 8.485], [6.514, 10.289, 7.536], [2.972, 0.785, 9.336], [2.472, 7.703, 11.648], [5.764, 8.746, 9.539], [8.461, 3.871, 15.022], [1.011, 10.418, 11.717], [6.81, 8.898, 8.353], [9.833, 7.14, 13.098], [5.598, 1.404, 5.672], [8.336, 9.01, 9.009], [6.651, 0.181, 5.937], [6.735, 7.722, 7.243], [9.37, 0.597, 7.689], [4.123, 2.169, 12.517], [8.494, 4.187, 7.382], [1.124, 5.967, 8.161], [9.398, 8.479, 6.736], [2.342, 7.92, 7.014], [1.857, 1.486, 6.648], [9.53, 3.939, 10.04], [4.282, 1.448, 9.976], [2.482, 6.715, 12.928], [9.928, 6.682, 14.617], [7.057, 4.287, 8.083], [1.63, 4.136, 13.355], [2.818, 5.676, 5.944], [5.484, 4.293, 8.427], [0.8, 1.085, 12.807], [4.62, 2.615, 6.17], [8.17, 0.663, 5.501], [8.886, 5.684, 6.966], [5.453, 8.742, 11.146], [1.834, 9.094, 12.273], [6.642, 8.042, 11.909], [1.88, 10.378, 6.416], [4.007, 8.024, 11.318], [9.622, 7.906, 15.662], [1.222, 5.718, 9.757], [4.791, 5.529, 7.633], [2.143, 5.474, 14.021], [5.265, 10.28, 11.699], [1.972, 9.331, 7.649], [1.638, 6.504, 6.694], [10.168, 5.432, 10.211], [10.084, 10.076, 11.074], [6.509, 3.802, 11.218], [9.27, 1.555, 6.366], [6.573, 7.714, 5.623], [1.629, 7.17, 10.409], [0.367, 1.914, 6.089], [4.869, 4.063, 5.438], [5.447, 4.272, 10.041], [4.868, 2.918, 7.772], [9.285, 6.987, 6.084], [3.149, 9.836, 8.641], [10.316, 2.8, 10.856], [9.59, 3.572, 8.41], [6.321, 9.27, 5.151], [5.019, 1.354, 11.445], [9.541, 9.507, 7.992], [1.994, 0.655, 10.622], [3.066, 2.214, 5.851], [6.487, 2.103, 11.3], [0.346, 6.641, 5.693], [5.338, 5.093, 19.334], [9.022, 5.012, 19.317], [10.609, 1.155, 19.808], [3.695, 1.26, 21.987], [7.205, 0.572, 19.933], [8.945, 10.352, 21.508], [5.302, 10.335, 19.463], [7.194, 7.947, 23.521], [10.359, 2.229, 17.753], [9.153, 3.122, 16.311], [10.631, 6.291, 19.871], [7.248, 2.395, 17.227], [10.695, 6.508, 21.998], [3.691, 5.134, 23.472], [8.948, 3.843, 23.094], [1.769, 9.087, 16.117], [5.446, 9.095, 23.092], [4.597, 8.171, 15.99], [1.946, 7.624, 21.706], [5.444, 2.378, 21.701], [5.445, 7.626, 21.703], [3.693, 10.384, 23.455], [8.589, 10.199, 13.376], [9.038, 10.284, 19.403], [3.661, 2.331, 16.048], [6.884, 3.724, 15.563], [8.772, 6.124, 17.702], [3.558, 5.308, 14.758], [10.693, 7.946, 23.521], [3.695, 6.507, 21.998], [3.806, 1.277, 19.869], [1.887, 5.214, 19.344], [3.559, 9.172, 19.744], [10.922, 4.009, 18.637], [7.194, 6.51, 21.995], [3.983, 2.32, 17.995], [10.699, 2.693, 23.515], [5.7, 1.065, 17.826], [8.945, 9.098, 23.093], [3.587, 10.421, 17.582], [8.95, 5.102, 21.515], [1.949, 2.378, 21.696], [1.94, 10.349, 21.508], [8.455, 3.192, 18.737], [7.197, 10.39, 23.464], [1.958, 6.488, 17.86], [5.45, 10.35, 21.509], [10.7, 5.136, 23.472], [2.061, 10.503, 19.384], [3.695, 2.69, 23.521], [7.193, 5.906, 19.87], [3.439, 3.976, 18.966], [5.44, 5.1, 21.516], [5.444, 3.843, 23.096], [5.868, 8.917, 18.228], [7.195, 5.136, 23.466], [5.462, 10.056, 16.231], [7.225, 7.507, 17.484], [2.294, 0.576, 16.078], [3.74, 6.298, 19.888], [8.944, 7.626, 21.704], [10.697, 1.258, 21.988], [7.195, 2.696, 23.517], [1.945, 9.093, 23.093], [7.195, 1.261, 21.99], [3.697, 7.944, 23.524], [10.694, 10.388, 23.463], [8.946, 2.377, 21.702], [8.571, 8.587, 18.521], [5.568, 6.329, 17.83], [1.948, 3.842, 23.094], [1.945, 5.098, 21.513], [10.832, 1.061, 16.047], [1.888, 1.618, 17.971], [0.564, 9.349, 18.846], [9.071, 1.545, 12.288], [8.848, 10.18, 15.496], [8.748, 8.521, 11.972], [1.007, 6.235, 14.954], [3.068, 8.356, 14.622], [8.955, 5.409, 14.908], [3.764, 7.764, 17.998], [4.882, 3.611, 14.326], [6.072, 4.355, 12.633], [1.982, 2.909, 11.677], [8.79, 0.84, 17.708], [10.602, 7.604, 17.64], [5.76, 3.485, 18.172], [8.725, 3.006, 13.712], [6.952, 0.913, 15.699], [7.126, 8.804, 15.989], [3.868, 10.383, 14.874]]}, "notes_on_the_results": {"known_limit": "Where our DFT code holds a lanthanide's 4f shell in the core, it uses pslibrary's PAW files with an added f projector. That projector was set by agreement with VASP, so a repeat in VASP isn't wholly independent. "}, "run_times": ["melt and quench of 2 cells with the learned potential PET-MAD, 64 runs (164 atoms): 2,118 to 5,476 s each on 4 vCPUs (AMD EPYC, Intel Xeon).", "r²SCAN relaxation in VASP, 128 runs (164 atoms): 1,031 to 5,583 s each on 16 vCPUs (AMD EPYC, Intel Xeon).", "HSE06 single point in VASP, 4 runs (164 atoms): 1,487 to 2,239 s each on 16 vCPUs (AMD EPYC)."]}